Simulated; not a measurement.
{"fragment": "AlH(CH3)F", "formula": "AlCH4F", "face": "RhAl(110)", "about": "Part of a network of reactions for the thermal atomic layer deposition of RhAl on itself. The slab was cut from the crystal at rev-vdW-DF2's lattice (a = 2.990 Å), and is 6.4 Å thick, with its lowest 50% of atoms held and Al and Rh outermost. In rev-vdW-DF2 it had the lowest surface energy of 8 endings of 5 low-index faces that aren't polar, each in its smallest cell, at chemical potentials midway between those of the film's equilibria with its two neighbouring solids. In rev-vdW-DF2's tests of this slab with Cl, CO and an adatom, a finer k-mesh than the energies' moved an energy of adsorption by up to 0.04 eV (2.3%), a wider cell (where the site was the same) by 0.009 eV (0.5%), and more held layers by 0.06 eV (3.7%), where the percentages are of those energies' mean size.", "method": "Plane-wave PAW DFT. rev-vdW-DF2 made the structures and vibrations, from starts that learned potentials proposed, and r²SCAN+rVV10, optB88-vdW and RPBE are single points on those structures. optB88-vdW is close kin to rev-vdW-DF2, so their agreement shows little, and RPBE has no dispersion, so it binds large fragments too weakly. A star marks what is adsorbed. Each fragment is alone in its cell on a clean face, where a film that grows is crowded and rough. Energies are electronic, with no zero-point energy unless they say so. The slab is Al32Rh32, with its lowest 32 atoms held, in a cell of 1.01 nm² by 25 Å, with a dipole correction. Its k-mesh is 2×2 shifted for structures and 3×3 for energies, which are extrapolated from a Gaussian smearing of 0.2 eV. Each energy had a search for lower electronic states. rev-vdW-DF2's also tested for a magnet, and the other methods have spin only where it found one. Free molecules and solids were relaxed in rev-vdW-DF2 too, in cells and meshes of their own, and each method has one cutoff for them and the slab. Atoms count as bonded within 1.22 times the sum of their covalent radii plus 0.1 Å, and hollows of different stacking aren't told apart. Wavenumbers are with the slab held still, so by the reduced mass the stretch of a bond to one of its atoms is too low, by up to about half where that atom is much the lighter.", "search": "The learned potential PET-MAD relaxed 112 starts, which were made by docking it at random sites. It then tried 64 changes to the lowest. Another learned potential relaxed 144 more starts. DFT relaxed 2 of the proposed structures.", "known_errors": ["Against 9 binding energies of H, O and small molecules on Ru, Rh and Ir, derived from measurements, the mean absolute error was 0.33 eV (29% of the mean size) in rev-vdW-DF2, 0.49 (43%) in r²SCAN+rVV10, 0.33 (29%) in optB88-vdW and 0.29 (25%) in RPBE. In rev-vdW-DF2, all of them were too strong. RPBE's error is mostly that of NH₃ and two alkanes, which it binds too weakly or not at all. In rev-vdW-DF2, 7 differences between them of over 0.2 eV (0.61 on average) were 25% off, and 100% had the right sign. So rev-vdW-DF2 missed our pass mark (0.2 eV and 25%, with differences under 50% off and 85% right in sign). Trends between faces are barely tested. No measured case had a halogen, a precursor or a large ligand, or was on Mo or a compound.", "In all 26 whole reactions that were checked against tabulated enthalpies (of metal halides, carbonyls and RuO₄), all four methods put the way from the gaseous precursor to the film too far uphill, by a mean 1.6 to 1.9 eV a molecule (47% to 57% of the mean size). Their spread doesn't show this error, and how it's shared among the steps is unknown.", "A random 75 early fragments were searched again, about three times as hard and from another seed. In rev-vdW-DF2 that found a state over 0.1 eV lower (3% of a mean formation energy) in 6 of them, by at most 0.8 eV. The larger ones among them had had about 50 to 65 starts on PET-MAD, where later ones have 112."], "first_starts_that_became_something_else_on_PET-MAD": {"Al(CH3)F* + H*": 16}, "adsorption_energy_eV": {"reaction": "AlH(CH3)F(g) → AlH(CH3)F*", "rev-vdW-DF2": -2.72, "r²SCAN+rVV10": -3.1, "optB88-vdW": -2.66, "RPBE": -2.05, "range": "1.05 eV, 40% of their mean size (0.44 eV without RPBE)", "signs": "agree"}, "formation_energy_eV": {"reaction": "Al(solid) + CH4(g) + HF(g) → AlH(CH3)F* + 0.5 H2(g)", "rev-vdW-DF2": -3.0, "r²SCAN+rVV10": -3.27, "optB88-vdW": -3.17, "RPBE": -2.25, "range": "1.02 eV, 35% of their mean size (0.27 eV without RPBE)", "signs": "agree"}, "desorption": {"about": "Whole, by detailed balance with an ideal gas, assuming that every collision sticks with no barrier, on 15 sites a nm². It may react sooner. The adsorbate's atoms vibrate harmonically on a rigid slab, with imaginary modes and those under 50 cm⁻¹ raised to that, which understates the entropy of what is loosely bound.", "°C": [200, 300, 400], "rev-vdW-DF2_zero_point_change_on_adsorbing_eV": 0.03, "free_energy_of_adsorption_at_10_Pa_eV": {"rev-vdW-DF2": [-1.38, -1.11, -0.85], "r²SCAN+rVV10": [-1.76, -1.49, -1.23], "optB88-vdW": [-1.32, -1.06, -0.79], "RPBE": [-0.71, -0.44, -0.18]}, "log10_rate_constant_per_s": {"rev-vdW-DF2": [-10.7, -5.8, -2.4], "r²SCAN+rVV10": [-14.7, -9.2, -5.3], "optB88-vdW": [-10.1, -5.3, -2.0], "RPBE": [-3.5, 0.1, 2.6], "range": [11.2, 9.3, 7.9], "range_without_RPBE": [4.6, 3.9, 3.3]}}, "in_rev-vdW-DF2": {"bonded": "Al to 2 Al and 2 Rh; F to 1 Al; H to 1 Rh", "bonds_to_the_slab_Å": {"Al1–Rh(s)": [2.51, 2.59], "Al1–Al(s)": [2.76, 3.06], "F6–Al(s)": [1.91], "H7–Rh(s)": [1.65]}, "own_bonds_Å": {"Al1–C2": 1.95, "C2–H3": 1.1, "C2–H4": 1.1, "C2–H5": 1.1, "Al1–F6": 1.83, "Al1–H7": 2.01}, "bader_charge_e": 0.17, "bader_charges_e": {"Al1": 2.14, "C2": -0.72, "H3": 0.01, "H4": 0.0, "H5": 0.01, "F6": -0.96, "H7": -0.31}, "work_function_eV": {"clean": 5.05, "with_it": 4.97}, "d_band_centre_of_the_bonded_atoms_when_clean_eV": -1.61, "largest_move_of_a_slab_atom_Å": 0.21, "wavenumbers_cm-1": "72 83 94 134 166 181 227 312 318 479 625 650 661 682 1177 1394 1398 1744 2932 3009 3012", "poses_and_their_eV_above_it_on_the_structures_mesh": [["Al to 2 Al and 2 Rh; F to 1 Al; H to 1 Rh", 0.0], ["Al to 2 Al and 1 Rh; F to 1 Al; H to 1 Rh", 0.61]], "structure_Å": "Al1 0.00 0.00 1.96; C2 -0.57 0.60 3.73; H3 -0.68 -0.26 4.42; H4 -1.54 1.12 3.68; H5 0.16 1.29 4.17; F6 1.44 -1.12 2.07; H7 -1.22 -1.54 1.57; Al(s) -1.93 1.25 -0.05; Al(s) 1.66 -1.29 0.18; Rh(s) -1.07 -1.24 -0.04; Rh(s) 0.66 1.19 -0.14"}, "run_times": ["a search for a fragment's poses with the learned potential PET-MAD (71 atoms): 523 s on 16 vCPUs (Intel Xeon).", "relaxations with a learned potential, and not DFT (71 atoms): 20 s on one shared H100.", "rev-vdW-DF2 relaxation of a slab, 3 runs (64 to 71 atoms): 21 to 143 s each on 16 vCPUs (AMD EPYC).", "rev-vdW-DF2 single point on a slab, with a search for lower electronic states, 3 runs (64 to 71 atoms): 12 to 159 s each on 16 vCPUs (AMD EPYC).", "r²SCAN+rVV10 single point on a slab, with a search for lower electronic states, 2 runs (64 to 71 atoms): 72 to 104 s each on 16 vCPUs (AMD EPYC).", "optB88-vdW single point on a slab, with a search for lower electronic states, 2 runs (64 to 71 atoms): 21 to 86 s each on 16 vCPUs (AMD EPYC, Intel Xeon).", "RPBE single point on a slab, with a search for lower electronic states, 2 runs (64 to 71 atoms): 18 to 38 s each on 16 vCPUs (AMD EPYC, Intel Xeon).", "rev-vdW-DF2 force constants of an adsorbate by finite differences in the DFT code, 2 runs (71 atoms): 157 to 217 s each on 16 vCPUs (AMD EPYC)."]}